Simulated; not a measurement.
{"formula": "Mn2(SO4)3", "space_group": "P2_1/c", "property": "effective masses", "method": {"name": "r²SCAN+U without spin–orbit coupling or phonons, as the bare bands' conductivity masses, averaged over each edge's carriers at 300 K", "program": "The DFT code and BoltzTraP2 26.3.1"}, "notes": ["A carrier's mass is the harmonic mean over directions.", "The distance to the next band is the least at one k-point, among the states within 0.1 eV of the edge.", "A density-of-states mass is that of one band with both spins which would hold as many carriers.", "The moments are held in their order, which a real crystal may have lost at 300 K. Another order, even of nearly the same energy, can halve or double a heavy mass.", "These masses can depend strongly on the U, and with the same U two codes differed by a quarter in one of our tests. Real carriers in such a crystal may hop as small polarons, which are left out.", "Coordinates of k are in the reciprocal axes of the conventional cell.", "The remaining notes are on the crystal's structure and ground state.", "In our tests on oxides, the gap in r²SCAN with a U missed measured ones by 0.5 eV on average, and was about as often too wide as too narrow.", "r²SCAN+U can choose the wrong magnetic order, or give one to a crystal that really has none."], "caution": "Some of these results are doubtful; see the notes after them.", "values": {"electron_mass_mₑ": 15, "electron_masses_by_direction_mₑ": {"at 10° from the normal to the ab plane": 11, "along b": 12, "at 10° from a": 34}, "electron_density_of_states_mass_mₑ": 7.1, "effective_density_of_conduction_states_at_300_K_per_cm3": 4.8e+20, "conduction_bottom_at": "zone-boundary point k = (0.5, 0, 0)", "distance_to_the_next_conduction_band_of_its_spin_eV": 0.0, "distance_to_the_conduction_bottom_of_the_other_spin_eV": 2.3, "hole_mass_mₑ": 4.4, "hole_masses_by_direction_mₑ": {"at 18° from the normal to the bc plane": 2.6, "at 18° from c": 4.9, "along b": 11}, "hole_density_of_states_mass_mₑ": 2.6, "effective_density_of_valence_states_at_300_K_per_cm3": 1.1e+20, "valence_top_at": "Γ", "distance_to_the_next_valence_band_of_its_spin_eV": 0.0, "distance_to_the_valence_top_of_the_other_spin_eV": 0.65}, "structure": {"cell": {"a": 8.485, "b": 8.523, "c": 14.023, "beta": 125.84}, "sites": [["Mn", "4e", 0.1282, 0.0297, 0.3834], ["Mn", "4e", 0.3682, 0.0324, 0.117], ["S", "4e", 0.0608, 0.7439, 0.5084], ["S", "4e", 0.2357, 0.1247, 0.8473], ["S", "4e", 0.4815, 0.6225, 0.8598], ["O", "4e", 0.0281, 0.6412, 0.9179], ["O", "4e", 0.0518, 0.0323, 0.784], ["O", "4e", 0.0731, 0.6798, 0.1054], ["O", "4e", 0.098, 0.1325, 0.0548], ["O", "4e", 0.1921, 0.2042, 0.3252], ["O", "4e", 0.2513, 0.6673, 0.5527], ["O", "4e", 0.3129, 0.0766, 0.5495], ["O", "4e", 0.3408, 0.0946, 0.9742], ["O", "4e", 0.3552, 0.0828, 0.8085], ["O", "4e", 0.3667, 0.6252, 0.906], ["O", "4e", 0.3951, 0.5078, 0.7624], ["O", "4e", 0.4847, 0.723, 0.3112]], "relaxed_in": "r²SCAN+U (U = 1.7 eV on Mn)", "starting_structure": "a calculated one from the Materials Project"}, "ground_state": {"method": "r²SCAN+U", "program": "dft", "energy_above_hull_meV_per_atom": 0, "magnetic_order": "ferromagnetic", "kind_of_order_is_decided_in_this_method": false}, "notes_on_the_results": {"notes": ["The gap of these bands, 1.23 eV, is well under HSE06's, 2.77, but HSE06 can overstate the gaps of such compounds, so either may be the nearer.", "The remaining notes are on the crystal's structure and ground state.", "The magnetic order is undecided, since the lowest states are too close to rank with confidence.", "The gap depends on the order: in r²SCAN+U and on the same k-points, another state, with opposed spins and no net moment, has a gap that is 0.20 eV wider."], "on_the_method": {"known_error": "We have no test on magnets or on bands as narrow as its electrons' and holes', whose masses depend strongly on the functional and the U, and whose real carriers often hop as small polarons."}}, "run_times": {"this_property": ["r²SCAN+U single point with band energies, 9 runs (68 atoms, 64 k-points, spin-polarised): from 87 s (bands at 25 k-points) to 5.3 min (bands at 160 k-points) on 16 vCPUs (AMD EPYC), summing to 33 min.", "BoltzTraP2, band interpolation and Boltzmann transport (68 atoms, 16 bands, 259 irreducible k-points): 7 s on 4 vCPUs (AMD EPYC).", "Together these used 8.7 vCPU-hours."]}}